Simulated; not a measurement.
{"formula": "K3AgMn2Br8", "space_group": "P-3m1", "property": "band gap", "method": {"name": "HSE06, without phonons or spin–orbit coupling", "program": "dft", "known_error": "We have no test on such magnets, and in our tests on 44 magnetic insulators of 3d metals HSE06 missed the measured gap by 0.7 eV on average."}, "notes": ["Whether the gap is direct is judged in the zone of the magnetic cell, which is twice as large as the crystal's primitive cell and folds its bands.", "Excitations within a partly filled d shell can absorb light far below this gap.", "The remaining notes are on the crystal's structure and ground state.", "r²SCAN+U+rVV10 can choose the wrong magnetic order, or give one to a crystal that really has none."], "structure": {"cell": {"a": 7.597, "c": 9.321}, "sites": [["K", "1a", 0, 0, 0], ["K", "2d", "1/3", "2/3", 0.409], ["Ag", "1b", 0, 0, 0.5], ["Mn", "2d", "1/3", "2/3", 0.8154], ["Br", "2d", "1/3", "2/3", 0.076], ["Br", "6i", 0.1635, 0.8365, 0.6925]], "relaxed_in": "r²SCAN+U+rVV10 (U = 1.7 eV on Mn)", "starting_structure": "a calculated one from the Alexandria database"}, "values": {"band_gap_eV": 3.66, "gap_type": "indirect", "least_direct_gap_eV": 3.7, "sizes_of_the_largest_moments_within_atomic_spheres_μB": {"Mn": 4.36}}, "ground_state": {"method": "r²SCAN+U+rVV10", "program": "dft", "energy_above_hull_meV_per_atom": 94, "band_gap_eV": 2.95, "magnetic_order": "antiferromagnetic"}, "run_times": {"this_property": ["HSE06 single point with band energies (28 atoms, 8 k-points, bands at 4 k-points, spin-polarised): 1.7 min on 32 vCPUs (Intel Xeon)."]}}